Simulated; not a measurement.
{"series": "NiCp(NO)* → Ni(NO)* + (Cp)* (Cp is cyclopentadienyl, C5H5) on NiSi(111)", "what_changes": "the layer that covers the face", "about": "These values are gathered from the members' own records, and the series may have further members that aren't given here. A pair of members is compared in the methods that have both. The methods disagree on it if two put it in opposite orders, each by more than any stated margin, and it's otherwise too close to tell if one is within that margin. Signs are counted likewise. A percentage is null where the mean size is within the margin. Agreement between methods doesn't show that they're right.", "quantities": [{"quantity": "the top above the free molecule, in eV", "methods_and_checks": ["Plane-wave PAW DFT. rev-vdW-DF2 made the structures and vibrations, from starts that learned potentials proposed, and r²SCAN+rVV10, optB88-vdW and RPBE are single points on those structures. optB88-vdW is close kin to rev-vdW-DF2, so their agreement shows little. RPBE has no dispersion, so it binds large fragments too weakly, to the slab and to each other. A star marks what is adsorbed. Energies are electronic, with no zero-point energy unless they say so. PET-MAD ran with D3 dispersion. A covered cell keeps its whole layer, and no barrier to getting through that is counted. Against 15 barriers of small molecules on Ru, Rh, Ir and NiAl, derived from measurements (three are those of functionals that match molecular beams, one of them RPBE), the mean absolute error was 0.41 eV (46% of the mean size) in rev-vdW-DF2, 0.50 (55%) in r²SCAN+rVV10, 0.35 (39%) in optB88-vdW and 0.16 (18%) in RPBE. On average rev-vdW-DF2 put the 7 from the gas 0.56 eV (77%) too low, the 5 splittings on the surface 0.29 eV (31%) too low and the 3 recombinations 0.28 eV (22%) too high. In rev-vdW-DF2, 29 differences between them of over 0.2 eV (0.87 on average) were 58% off, and 86% had the right sign. So rev-vdW-DF2 missed our pass mark (0.2 eV and 25%, with differences under 50% off and 85% right in sign). RPBE met it. Trends between faces are barely tested. No measured case had a halogen, a precursor or a large ligand, or was on Mo or a silicide. That check is of clean faces. Among spectators only two values were checked, water's binding among O on Ru and CO's barrier to burning among O on Rh (with 0.44 of a layer, against the measured 0.5), and the mean absolute error was 0.18 eV (20% of the mean size) in rev-vdW-DF2, 0.33 (37%) in r²SCAN+rVV10, 0.18 (21%) in optB88-vdW and 0.27 (30%) in RPBE. These are too few for a pass."], "members": [{"member": "none", "rev-vdW-DF2": -1.62, "r²SCAN+rVV10": -2.02, "optB88-vdW": -1.68, "RPBE": 0.2}, {"member": "(Cp)*, 3 in the cell, or 1.9 a nm² (Cp is cyclopentadienyl, C5H5)", "note": "On the lowest proposed path DFT couldn't converge this step's saddle, so the barrier is only an estimate, which may be too high or too low. Its own record lists doubts.", "rev-vdW-DF2": -1.11, "r²SCAN+rVV10": -1.3, "optB88-vdW": -1.42, "RPBE": 0.47}, {"member": "H*, 3 in the cell, or 2.6 a nm²", "note": "The reactants are still whole on both sides of this saddle, so it only changes how they're bound.", "rev-vdW-DF2": -1.29, "r²SCAN+rVV10": -1.63, "optB88-vdW": -1.41, "RPBE": 0.44}, {"member": "I*, 5 in the cell, or 4.3 a nm²", "note": "The saddle's mode hardly changes the reacting Ni–C distance, so it's mainly another motion, such as a turn, a slide or an approach to the slab. Its own record lists doubts. ", "rev-vdW-DF2": -0.45, "r²SCAN+rVV10": -0.76, "optB88-vdW": -0.55, "RPBE": 1.98}, {"member": "Ni*, 9 in the cell, or 7.8 a nm²", "note": "The Ni–C distance is already 2.37 Å in the minimum before this saddle, which is past what counts as a bond.", "rev-vdW-DF2": -2.77, "r²SCAN+rVV10": -3.24, "optB88-vdW": -2.74, "RPBE": -1.22}], "agreement": {"margin": 0.05, "all methods but RPBE": {"on_each_member's_sign": {"agree": 5, "disagree": 0}, "on_each_pair's_order": {"agree": 9, "disagree": 0, "too_close_to_tell": 1}}, "all methods": {"on_each_member's_sign": {"agree": 1, "disagree": 4}, "on_each_pair's_order": {"agree": 9, "disagree": 0, "too_close_to_tell": 1}}, "r²SCAN+rVV10 against rev-vdW-DF2": {"on_each_member's_sign": {"agree": 5, "disagree": 0}, "on_each_pair's_order": {"agree": 10, "disagree": 0}, "mean_difference": -0.342, "mean_absolute_difference_as_percent_of_the_mean_size": 23.6, "mean_absolute_difference_in_changes_between_members_as_percent_of_their_mean_size": 12.6}, "optB88-vdW against rev-vdW-DF2": {"on_each_member's_sign": {"agree": 5, "disagree": 0}, "on_each_pair's_order": {"agree": 9, "disagree": 0, "too_close_to_tell": 1}, "mean_difference": -0.112, "mean_absolute_difference_as_percent_of_the_mean_size": 8.6, "mean_absolute_difference_in_changes_between_members_as_percent_of_their_mean_size": 14.4}, "RPBE against rev-vdW-DF2": {"on_each_member's_sign": {"agree": 1, "disagree": 4}, "on_each_pair's_order": {"agree": 9, "disagree": 0, "too_close_to_tell": 1}, "mean_difference": 1.82, "mean_absolute_difference_as_percent_of_the_mean_size": 125.8, "mean_absolute_difference_in_changes_between_members_as_percent_of_their_mean_size": 38.8}}}]}